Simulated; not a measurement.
{"formula": "Au5Zn5Al", "space_group": "P-1", "property": "Bader charges", "method": {"name": "r²SCAN, with Bader's analysis of the density", "program": "our DFT code", "known_error": "In our tests on over 100 crystals, our DFT code's and VASP's mean charges of an element differed by 0.01 e in the median, and by about 0.3 e at most, in perchlorates, where our DFT code's match a calculation with all the electrons."}, "notes": ["Sites are numbered by element in the order of the structure's list, and are given only where an element's atoms differ by 0.05 e or more.", "A Bader charge is not an oxidation state: in a salt it's usually smaller, and in an alloy it also counts how the atoms share the space.", "Our own script averages the atoms' charges, and gives any maximum of the density on a bond between two like atoms of a non-metal or metalloid to those atoms.", "Electrons between the atoms, as in an electride, count as an atom's unless the density has a maximum there.", "The values leave out spin–orbit coupling."], "structure": {"cell": {"a": 5.315, "b": 5.535, "c": 6.53, "alpha": 77.48, "beta": 83.84, "gamma": 74.18}, "sites": [["Au", "1a", 0, 0, 0], ["Au", "2i", 0.2205, 0.3695, 0.7264], ["Au", "2i", 0.3959, 0.8277, 0.655], ["Zn", "1e", 0.5, 0.5, 0], ["Zn", "2i", 0.1146, 0.1746, 0.3327], ["Zn", "2i", 0.2492, 0.6585, 0.3378], ["Al", "1d", 0.5, 0, 0]], "relaxed_in": "r²SCAN", "starting_structure": "a calculated one from the Alexandria database"}, "values": {"mean_charges_e": {"Au": -0.77, "Zn": 0.43, "Al": 1.71}, "charges_of_unlike_sites_e": {"Au1": -0.95, "Au2": -0.75, "Au3": -0.71, "Zn1": 0.35, "Zn2": 0.45, "Zn3": 0.45}, "mean_basin_volumes_Å3": {"Au": 21.5, "Zn": 13.0, "Al": 7.8}}, "ground_state": {"method": "r²SCAN", "program": "our DFT code", "energy_above_hull_meV_per_atom": 75, "magnetic_order": "none"}, "run_times": {"this_property": ["Our DFT code, r²SCAN single point with Bader charges (11 atoms, 540 k-points): 25 s on 16 vCPUs (AMD EPYC)."]}}